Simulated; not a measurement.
{"material": "amorphous SiO₂/largely crystalline HfO₂ with an oxide layer of 75% Al and 25% W", "family": "dipole layers between amorphous silica and largely crystalline hafnia", "design": {"dopant": "W", "codopant": "Al", "share": 75}, "added_cations_1e14_per_cm2": {"Al": 5.44, "W": 1.81}, "method": "Learned potentials made this structure. NEP89 quenched the two films, and PET-MAD relaxed them, and then, with every mass set to 25 u, melted the middle of the stack at 5000 K, held it at 3200 K for 4.5 ps, cooled it to 1400 K in 9 ps and then to 100 K, and relaxed it. r²SCAN at 500 eV (PAW, Γ point, dipole correction) then relaxed it for up to 12 steps, towards 0.12 eV/Å. Atoms tagged 0 stayed where the potentials put them, and those tagged 2 moved as one body. The undoped stacks' and crystalline oxides' values were calculated beforehand in the DFT code, with the same PAW files. A threshold shift is the vacuum step of a blank, which is the same stack with a layer of HfO₂, less this stack's.", "check_against_measurements": "This method missed its check: for six elements, differences between mean shifts were 0.32 V off, where 0.25 was allowed and predicting no change gives 0.44. That supports a large change's direction, and not its size. The other quantities are unchecked. Measured with Al alone, in other stacks: +40 mV for each 10¹⁴/cm² (Suarez-Segovia et al., IEEE Electron Device Letters), and +0.12 V for 0.56 nm of its oxide (Zheng et al., IEEE Transactions on Electron Devices, 2022). No measured shift was compared for W.", "limits": "There is no silicon channel, gate metal or fixed charge, and the layer was put at the interface by hand. The potentials have no explicit long-range electrostatics. PET-MAD's energies favour large dipoles more than r²SCAN's do, so it probably exaggerates differences between layers. The slab's free faces can set its gap. The melt's height is fixed by an assumed volume for each oxide, which the added thickness mostly repeats.", "note": "This is one small glass. Its step scatters from glass to glass by 0.6 to 1.2 V, depending on the layer, so only the mean of many is a prediction. A state's shares are as the DFT code divides it among the atoms, and another division would give other shares.", "zero_of_the_shifts": "The blank only adds HfO₂ to HfO₂, which should shift nothing, yet its vacuum step lies 0.26 ± 0.05 V from that of the stack with no layer, for an unknown cause. So the zero of these shifts is unsure by about that much, and those from the blank were mostly more negative than the measured ones.", "threshold_shift_of_all_cells_V": {"mean": 0.065, "standard_error": 0.077, "cells": 125, "mean_from_the_stack_with_no_layer": 0.329}, "r2SCAN": {"vacuum_step_hafnia_less_silica_eV": -1.954, "slab_gap_eV": 2.339, "highest_filled_state_shares": {"Si": 0.02, "O": 0.95, "Hf": 0.0, "Al": 0.02, "W": 0.0}, "lowest_empty_state_shares": {"Si": 0.0, "O": 0.36, "Hf": 0.06, "Al": 0.0, "W": 0.58}, "threshold_shift_V": 0.113, "largest_force_left_eV_per_angstrom": 0.291, "dopants": {"Al": {"effective_coordination_number": 3.99, "oxygen_bond_angstrom": 1.787, "share_of_its_oxygens_on_Si": 0.74, "share_of_its_oxygens_on_Hf": 0.39}, "W": {"effective_coordination_number": 6.2, "oxygen_bond_angstrom": 1.933, "share_of_its_oxygens_on_Si": 0.23, "share_of_its_oxygens_on_Hf": 0.77}}, "Si_O_Si_bridges": 38, "oxygens_on_one_Si": 20, "O_O_bonds": 0}, "structure_from_the_learned_potentials": {"cell_angstrom": [10.5, 10.5, 29.0], "elements": "Si O O O O Si Si O O O Si O Si O O Si Si O Si Si O O O O O O O Si O O Si O O O O O O O Si O Si Si O O Si O Si O O O O Si O O O O Si O O O Si O O Si O O Si O O Si Si Si O O O O Hf O O Hf Hf O O O O O Hf O O O O O Hf O O O Hf O O O O O O Hf O O Hf Hf Hf O O O O O Hf O O Hf Hf Hf O O Hf O O Hf O O O O Hf Hf O O Hf O Hf O Hf Hf O Hf Hf O O O O O Al O O O Al O O O W Al Al O Al Al O O O W O", "tags": "11111010010010001101010101001101001111001001101010010010000111100101101111211121121112111212112221221111212212122111111222222121212211222212222211111111111111111111111", "positions_angstrom": [[0.216, 4.582, 10.689], [7.33, 9.578, 11.937], [4.839, 7.809, 12.075], [10.0, 9.481, 11.418], [0.492, 3.798, 12.03], [1.683, 9.349, 5.906], [9.205, 6.766, 9.615], [3.358, 4.165, 8.502], [4.925, 0.256, 5.663], [8.329, 7.864, 10.37], [9.61, 0.079, 6.09], [5.833, 0.377, 8.13], [4.116, 1.945, 11.476], [0.012, 7.313, 8.782], [5.95, 8.423, 5.334], [5.747, 9.278, 8.4], [8.765, 2.71, 9.844], [4.59, 1.473, 15.389], [7.364, 8.308, 6.178], [7.61, 3.95, 14.735], [2.105, 6.207, 7.749], [0.58, 2.372, 14.495], [8.967, 1.576, 5.912], [0.656, 1.024, 12.378], [4.511, 8.769, 7.455], [5.517, 8.551, 9.87], [7.072, 8.589, 7.761], [4.584, 9.181, 5.861], [9.32, 1.356, 10.555], [4.572, 0.4, 11.977], [1.116, 0.447, 8.211], [3.466, 4.478, 16.192], [8.209, 4.13, 6.602], [3.106, 8.949, 5.183], [1.439, 4.704, 14.475], [9.066, 3.036, 18.208], [7.738, 3.496, 10.743], [5.187, 3.085, 11.606], [8.014, 2.541, 6.834], [8.266, 6.064, 8.503], [8.635, 8.69, 11.722], [0.682, 6.831, 7.377], [0.907, 7.991, 6.299], [3.137, 8.522, 13.756], [9.475, 8.574, 14.45], [1.533, 2.036, 8.196], [0.026, 0.408, 10.977], [8.243, 2.182, 8.406], [1.636, 5.164, 10.206], [2.145, 10.183, 7.218], [6.48, 2.259, 6.426], [4.18, 7.301, 13.568], [10.131, 0.107, 7.648], [10.202, 5.732, 6.722], [6.897, 4.514, 13.409], [7.892, 6.78, 6.009], [8.597, 5.654, 6.953], [3.987, 2.076, 7.236], [8.492, 9.428, 5.77], [9.719, 5.837, 10.828], [2.768, 5.459, 15.104], [3.781, 6.52, 9.757], [10.087, 3.631, 9.539], [5.31, 1.259, 6.867], [0.48, 10.253, 5.212], [3.471, 1.958, 9.951], [3.064, 2.584, 8.434], [1.116, 0.12, 9.804], [6.053, 5.831, 10.913], [2.675, 5.5, 9.069], [5.098, 7.034, 10.543], [0.164, 3.902, 15.091], [8.964, 0.278, 18.217], [7.26, 4.602, 16.21], [1.926, 9.3, 22.004], [1.76, 10.402, 14.729], [7.286, 9.53, 18.392], [3.601, 5.805, 13.675], [8.925, 9.3, 22.002], [3.447, 9.572, 18.17], [1.944, 6.918, 19.659], [3.677, 8.974, 23.816], [7.003, 7.952, 19.695], [3.865, 2.695, 19.361], [0.184, 0.243, 20.191], [1.922, 1.327, 21.802], [1.984, 1.607, 19.698], [0.166, 5.365, 20.131], [3.583, 5.476, 20.12], [5.426, 4.048, 22.002], [6.161, 2.374, 17.655], [8.926, 4.052, 22.006], [5.436, 6.607, 19.714], [1.711, 5.523, 18.258], [3.675, 1.281, 23.756], [0.175, 6.533, 23.767], [3.677, 10.413, 22.286], [0.201, 4.101, 16.67], [7.176, 6.532, 23.762], [1.927, 4.052, 22.0], [3.872, 7.907, 19.355], [7.243, 0.176, 20.128], [3.556, 0.242, 20.124], [8.867, 1.638, 19.731], [0.178, 3.722, 23.815], [8.972, 8.282, 18.167], [5.425, 7.827, 23.392], [0.175, 10.415, 22.286], [7.222, 4.152, 18.133], [7.174, 3.722, 23.817], [0.134, 2.812, 19.991], [0.175, 8.975, 23.815], [8.923, 1.328, 21.805], [7.144, 2.74, 19.889], [3.438, 4.362, 18.176], [6.786, 10.355, 16.26], [1.736, 8.327, 18.128], [0.11, 9.447, 18.631], [8.866, 6.85, 19.676], [8.925, 7.828, 23.393], [8.927, 6.579, 21.808], [3.677, 6.532, 23.764], [5.425, 2.576, 23.392], [5.423, 1.327, 21.806], [0.175, 1.282, 23.758], [5.501, 1.524, 19.585], [7.174, 8.973, 23.816], [1.783, 0.325, 18.164], [5.423, 6.575, 21.808], [1.734, 3.115, 18.297], [8.926, 2.576, 23.391], [1.925, 7.829, 23.396], [5.356, 10.375, 18.385], [7.229, 5.451, 20.094], [0.176, 5.167, 22.293], [5.427, 9.298, 22.0], [3.677, 5.165, 22.291], [7.176, 1.28, 23.763], [3.719, 0.257, 14.253], [7.176, 5.164, 22.29], [1.924, 6.579, 21.811], [1.926, 2.576, 23.388], [7.177, 10.414, 22.289], [3.676, 3.722, 23.816], [8.073, 8.158, 15.311], [9.056, 7.848, 13.053], [7.336, 2.365, 14.968], [6.078, 8.071, 17.182], [2.091, 8.524, 15.284], [5.38, 5.173, 18.284], [0.323, 8.161, 15.171], [5.569, 9.727, 14.039], [5.668, 9.548, 12.22], [9.398, 10.185, 14.321], [3.575, 9.43, 16.156], [2.546, 6.884, 15.77], [6.371, 8.667, 15.53], [1.378, 2.641, 12.855], [6.211, 1.617, 16.032], [9.23, 4.23, 14.5], [6.495, 4.253, 11.719], [0.301, 0.623, 14.138], [5.441, 7.33, 14.621], [3.024, 2.083, 12.757], [9.095, 5.438, 18.261], [0.102, 4.148, 18.567], [0.15, 7.954, 20.048]]}, "structure_after_r2SCAN": {"cell_angstrom": [10.5, 10.5, 29.0], "elements": "Si O O O O Si Si O O O Si O Si O O Si Si O Si Si O O O O O O O Si O O Si O O O O O O O Si O Si Si O O Si O Si O O O O Si O O O O Si O O O Si O O Si O O Si O O Si Si Si O O O O Hf O O Hf Hf O O O O O Hf O O O O O Hf O O O Hf O O O O O O Hf O O Hf Hf Hf O O O O O Hf O O Hf Hf Hf O O Hf O O Hf O O O O Hf Hf O O Hf O Hf O Hf Hf O Hf Hf O O O O O Al O O O Al O O O W Al Al O Al Al O O O W O", "tags": "11111010010010001101010101001101001111001001101010010010000111100101101111211121121112111212112221221111212212122111111222222121212211222212222211111111111111111111111", "positions_angstrom": [[0.185, 4.593, 10.603], [7.27, 9.768, 11.713], [4.765, 7.849, 11.98], [9.962, 9.547, 11.419], [0.374, 3.62, 11.824], [1.683, 9.349, 5.906], [9.197, 6.786, 9.603], [3.358, 4.165, 8.502], [4.925, 0.256, 5.663], [8.318, 7.926, 10.289], [9.61, 0.079, 6.09], [5.833, 0.377, 8.13], [4.083, 2.009, 11.398], [0.012, 7.313, 8.782], [5.95, 8.423, 5.334], [5.747, 9.278, 8.4], [8.809, 2.753, 9.791], [4.428, 1.537, 15.121], [7.364, 8.308, 6.178], [7.52, 4.139, 14.368], [2.105, 6.207, 7.749], [0.445, 2.371, 14.465], [8.967, 1.576, 5.912], [0.744, 1.0, 12.387], [4.511, 8.769, 7.455], [5.479, 8.635, 9.892], [7.072, 8.589, 7.761], [4.584, 9.181, 5.861], [9.442, 1.447, 10.52], [4.48, 0.443, 11.824], [1.116, 0.447, 8.211], [3.46, 4.539, 15.75], [8.209, 4.13, 6.602], [3.106, 8.949, 5.183], [1.445, 4.485, 14.004], [9.051, 3.474, 17.662], [7.753, 3.516, 10.674], [5.154, 3.151, 11.455], [8.014, 2.541, 6.834], [8.266, 6.064, 8.503], [8.546, 8.814, 11.61], [0.682, 6.831, 7.377], [0.907, 7.991, 6.299], [2.933, 8.599, 13.632], [9.147, 8.653, 14.386], [1.533, 2.036, 8.196], [0.083, 0.438, 10.973], [8.243, 2.182, 8.406], [1.642, 5.159, 10.218], [2.145, 10.183, 7.218], [6.48, 2.259, 6.426], [3.992, 7.395, 13.409], [10.131, 0.107, 7.648], [10.202, 5.732, 6.722], [6.792, 4.773, 13.11], [7.892, 6.78, 6.009], [8.597, 5.654, 6.953], [3.987, 2.076, 7.236], [8.492, 9.428, 5.77], [9.721, 5.868, 10.829], [2.674, 5.419, 14.653], [3.719, 6.583, 9.728], [10.045, 3.75, 9.378], [5.31, 1.259, 6.867], [0.48, 10.253, 5.212], [3.428, 1.95, 9.91], [3.064, 2.584, 8.434], [1.155, 0.082, 9.798], [6.054, 5.898, 10.676], [2.675, 5.5, 9.069], [5.043, 7.078, 10.478], [0.048, 3.968, 14.77], [8.921, 0.734, 17.695], [7.247, 4.924, 15.774], [1.869, 9.87, 21.472], [1.663, 10.357, 14.799], [7.249, 9.98, 17.974], [3.478, 5.873, 13.276], [8.867, 9.87, 21.47], [3.444, 10.051, 17.73], [1.902, 7.39, 19.123], [3.619, 9.543, 23.285], [7.047, 8.506, 19.397], [3.778, 3.201, 18.948], [0.13, 0.776, 19.617], [1.864, 1.897, 21.27], [1.906, 2.086, 19.184], [0.113, 5.948, 19.61], [3.563, 6.034, 19.59], [5.368, 4.618, 21.471], [6.052, 2.772, 17.214], [8.869, 4.621, 21.474], [5.423, 7.188, 19.097], [1.685, 5.936, 17.797], [3.618, 1.85, 23.225], [0.117, 7.103, 23.235], [3.62, 10.982, 21.754], [0.153, 4.677, 16.19], [7.118, 7.101, 23.23], [1.869, 4.621, 21.469], [3.686, 8.47, 18.95], [7.214, 0.736, 19.619], [3.486, 0.764, 19.626], [8.828, 2.128, 19.192], [0.121, 4.292, 23.284], [8.91, 8.743, 17.67], [5.368, 8.397, 22.861], [0.117, 10.984, 21.755], [7.158, 4.608, 17.684], [7.117, 4.292, 23.286], [0.06, 3.386, 19.537], [0.117, 9.545, 23.284], [8.866, 1.898, 21.274], [7.114, 3.27, 19.394], [3.408, 4.773, 17.716], [6.632, 10.559, 15.96], [1.691, 8.755, 17.254], [0.074, 9.948, 18.007], [8.825, 7.362, 19.17], [8.867, 8.398, 22.861], [8.869, 7.149, 21.276], [3.619, 7.101, 23.233], [5.367, 3.146, 22.86], [5.366, 1.896, 21.274], [0.118, 1.851, 23.227], [5.449, 2.033, 19.102], [7.116, 9.543, 23.285], [1.784, 0.749, 17.676], [5.366, 7.144, 21.277], [1.637, 3.53, 17.771], [8.868, 3.146, 22.86], [1.867, 8.398, 22.864], [5.302, 10.824, 18.02], [7.14, 6.004, 19.549], [0.118, 5.736, 21.761], [5.369, 9.868, 21.468], [3.619, 5.735, 21.759], [7.119, 1.85, 23.231], [3.596, 0.254, 14.002], [7.118, 5.733, 21.759], [1.867, 7.149, 21.28], [1.868, 3.146, 22.856], [7.119, 10.984, 21.757], [3.618, 4.292, 23.284], [7.686, 8.329, 15.144], [8.792, 7.955, 12.963], [7.154, 2.582, 14.612], [5.897, 8.27, 17.187], [1.716, 8.466, 15.245], [5.311, 5.61, 17.785], [-0.021, 8.129, 15.079], [5.45, 9.746, 13.758], [5.604, 9.589, 11.946], [9.273, 10.272, 14.296], [4.021, 9.515, 15.848], [2.303, 6.807, 15.341], [5.947, 8.833, 15.419], [1.376, 2.742, 12.851], [6.058, 1.821, 15.683], [9.154, 4.259, 14.098], [6.451, 4.335, 11.474], [0.237, 0.619, 14.092], [5.162, 7.37, 14.564], [3.014, 2.161, 12.685], [9.001, 5.88, 17.805], [0.045, 4.646, 18.089], [0.198, 8.524, 19.431]]}, "run_times": ["melt and quench of 2 cells with the learned potential PET-MAD, 64 runs (167 atoms): 2,477 to 5,431 s each on 4 vCPUs (AMD EPYC, Intel Xeon).", "r²SCAN relaxation, 128 runs (167 atoms): 90 to 1,024 s each on 16 vCPUs (AMD EPYC, Intel Xeon).", "HSE06 single point, 4 runs (167 atoms): 403 to 511 s each on 16 vCPUs (AMD EPYC)."]}